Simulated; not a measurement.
{"material": "Ir(001) on YAlO₃(100) (orthorhombic perovskite structure)", "family": "metal films on oxides and halides", "design": {"metal": "Ir(001)", "substrate": "YAlO3(100)"}, "interface": "Ir(001) on YAlO₃(100) (orthorhombic perovskite structure)", "metal_structure": "fcc", "model": "A clean film on a clean face, at 0 K. It is strained to a common cell with at least six of its atoms to a layer, and never to a smaller one or a multiple of that, even where the two lattices match, so it usually meets the face at many different sites. The work of adhesion is the work to part them, or twice the metal's surface energy if that is less. The contact angle follows from it by the Young–Dupré equation.", "method": "r²SCAN+rVV10 with PAW at 450 eV, in the DFT code. The learned potential PET-MAD searched for the face's reconstruction and the film's placing, and DFT relaxed the lowest that it found, with the ceramic's lower half held and the film's outer layers rigid. There is no dipole correction. Each material's crystal and surface energy, and an insulator's band edges, were calculated once beforehand, and aren't among this design's timed runs.", "check_against_measurements": {"summary": "The work of adhesion was compared with published wetting, mostly read at second hand (Harding 1970, Ogino 1973, Li 1992, Gladkikh 2015, and others). Nearly all is of liquid drops, whose works were divided by 0.78, the median ratio of the liquids' measured tensions to the calculated surface energies. On 46 pairs, changes were 0.73 J/m² off, against 0.84 for predicting none, but changes of substrate alone were no better than predicting none, and Fe, Co and Ni on silica came out about 1 J/m² too low. So the least change is supported only for a change of metal. A single contact angle, fitted to all pairs, does better, at 0.60. Pairs that reacted in the laboratory were left out, though some are allowed here, such as Ti on MgO. The angle was not scored, and the height and the barrier are unchecked. Three pairs that were found later, on Y₂O₃ and BaTiO₃, were missed by 0.4 to 0.6 J/m², and leave those figures nearly as they are. Only 16 of the listed crystals were compared, so the rest are unchecked, as are films of Sb, Bi and compounds.", "properties": {"work of adhesion": {"bar": "missed, with an error in a change of 0.73 J/m² where at most 0.45 was allowed, and 73% of signs right where 80% were needed", "least_change_taken_as_resolved": "0.8 J/m²"}}, "failed": {"a work of adhesion's change between two substrates": "an error in a change of 0.68 J/m², against a bar of 0.45 and 0.60 for predicting no change"}}, "work_of_adhesion_J_per_m2": 1.66, "work_to_part_J_per_m2": 1.66, "work_to_part_before_sides_relax_J_per_m2": 2.15, "work_to_part_by_PET_MAD_J_per_m2": 0.92, "given_back_as_sides_relax_J_per_m2": {"film": 0.11, "ceramic": 0.39}, "contact_angle_degrees": 122, "metal_surface_energy_J_per_m2": 3.55, "ceramic_surface_energy_mean_of_both_faces_J_per_m2": 1.93, "first_layer_above_highest_ceramic_atom_angstrom": 1.9, "first_layer_to_nearest_ceramic_atom": {"Ir–O": {"least_angstrom": 2.03, "mean_angstrom": 2.72, "film_atoms": 16, "film_atoms_near_the_least": 6, "near_means_within_angstrom": 0.35}, "Ir–Y": {"least_angstrom": 2.74, "mean_angstrom": 3.35, "film_atoms": 16, "film_atoms_near_the_least": 3, "near_means_within_angstrom": 0.35}, "Ir–Al": {"least_angstrom": 3.04, "mean_angstrom": 3.59, "film_atoms": 16, "film_atoms_near_the_least": 6, "near_means_within_angstrom": 0.35}}, "in_the_top_angstrom_of_a_cell_of_the_bare_face": "4 O, 1 Y and 2 Al", "area_angstrom2": 114.2, "film_principal_strains": [0.011, -0.04], "angle_as_laid_between_film_shortest_in_plane_bond_and_face_shortest_repeat_degrees": 43.5, "k_mesh": [4, 2, 1], "electron_barrier_with_HSE06_edges_eV": 3.82, "ceramic_HSE06_gap_on_its_mesh_eV": 7.38, "barrier_range_over_the_middle_atoms_eV": 0.26, "barrier_definition": "The bulk's HSE06 conduction edge, lined up on the electrostatic potential at the slab's middle atoms, less the slab's r²SCAN+rVV10 Fermi level. The range is the span of those atoms' line-ups. That span is between single sites of a thin, relaxed slab, and isn't the mean's error. In 173 test designs the innermost atoms alone moved the mean by at most about 0.25 eV.", "bulk_HSE06_and_r2SCAN_edges_seconds_on_16_CPUs": 37, "crystals": ["YAlO₃ is indexed in Pnma, with a = 5.310 Å, b = 7.362 Å, c = 5.168 Å, as DFT relaxed it. It started from the Materials Project's entry mp-3792, which PET-MAD relaxed first."], "structure_relaxed_by_PET_MAD": {"cell_angstrom": [[-7.362, 0.0, 0.0], [0.0, -15.505, 0.0], [0.0, 0.0, 28.646]], "elements": ["O", "O", "O", "O", "O", "O", "Y", "Y", "Y", "O", "O", "O", "Al", "Al", "Al", "Al", "Al", "Al", "O", "O", "O", "Y", "Y", "Y", "O", "O", "O", "O", "O", "O", "O", "O", "O", "O", "O", "O", "Y", "Y", "Y", "O", "O", "O", "Al", "Al", "Al", "Al", "Al", "Al", "O", "O", "O", "Y", "Y", "Y", "O", "O", "O", "O", "O", "O", "O", "O", "O", "O", "O", "O", "Y", "Y", "Y", "O", "O", "O", "Al", "Al", "Al", "Al", "Al", "Al", "O", "O", "O", "Y", "Y", "Y", "O", "O", "O", "O", "O", "O", "O", "O", "O", "O", "O", "O", "Y", "Y", "Y", "O", "O", "O", "Al", "Al", "Al", "Al", "Al", "Al", "O", "O", "O", "Y", "Y", "Y", "O", "O", "O", "O", "O", "O", "Ir", "Ir", "Ir", "Ir", "Ir", "Ir", "Ir", "Ir", "Ir", "Ir", "Ir", "Ir", "Ir", "Ir", "Ir", "Ir", "Ir", "Ir", "Ir", "Ir", "Ir", "Ir", "Ir", "Ir", "Ir", "Ir", "Ir", "Ir", "Ir", "Ir", "Ir", "Ir", "Ir", "Ir", "Ir", "Ir", "Ir", "Ir", "Ir", "Ir", "Ir", "Ir", "Ir", "Ir", "Ir", "Ir", "Ir", "Ir", "Ir", "Ir", "Ir", "Ir", "Ir", "Ir", "Ir", "Ir", "Ir", "Ir", "Ir", "Ir", "Ir", "Ir", "Ir", "Ir"], "positions_angstrom": [[-7.246, -8.692, 5.5], [-7.246, -3.524, 5.5], [-7.246, -13.861, 5.5], [-3.8, -8.693, 5.5], [-3.8, -3.524, 5.5], [-3.8, -13.861, 5.5], [-1.842, -7.895, 6.146], [-1.842, -2.726, 6.146], [-1.842, -13.063, 6.146], [-5.522, -5.597, 6.19], [-5.522, -0.428, 6.19], [-5.522, -10.765, 6.19], [-7.26, -10.21, 6.499], [-7.26, -5.041, 6.499], [-7.26, -15.378, 6.499], [-3.785, -10.21, 6.499], [-3.785, -5.041, 6.499], [-3.785, -15.378, 6.499], [-1.841, -10.12, 6.425], [-1.841, -4.952, 6.425], [-1.841, -15.288, 6.425], [-5.522, -7.782, 6.552], [-5.522, -2.613, 6.552], [-5.522, -12.95, 6.552], [-3.39, -6.668, 7.439], [-3.39, -1.499, 7.439], [-3.39, -11.836, 7.439], [-0.292, -6.668, 7.439], [-0.292, -1.499, 7.439], [-0.292, -11.836, 7.439], [-4.002, -9.301, 8.054], [-4.002, -4.132, 8.054], [-4.002, -14.469, 8.054], [-7.042, -9.301, 8.054], [-7.042, -4.132, 8.054], [-7.042, -14.469, 8.054], [-1.841, -5.284, 8.748], [-1.841, -0.115, 8.748], [-1.841, -10.452, 8.748], [-5.522, -7.305, 8.93], [-5.522, -2.137, 8.93], [-5.522, -12.474, 8.93], [-7.33, -7.74, 9.038], [-7.33, -2.571, 9.038], [-7.33, -12.908, 9.038], [-3.714, -7.74, 9.038], [-3.714, -2.571, 9.038], [-3.714, -12.908, 9.038], [-1.841, -8.166, 9.087], [-1.841, -2.997, 9.087], [-1.841, -13.334, 9.087], [-5.522, -10.284, 9.427], [-5.522, -5.116, 9.427], [-5.522, -15.453, 9.427], [-0.323, -6.236, 10.169], [-0.323, -1.067, 10.169], [-0.323, -11.404, 10.169], [-3.358, -6.236, 10.169], [-3.358, -1.067, 10.169], [-3.358, -11.404, 10.169], [-7.052, -8.814, 10.663], [-7.044, -3.646, 10.664], [-7.06, -13.962, 10.719], [-3.988, -8.814, 10.663], [-4.001, -3.646, 10.665], [-3.984, -13.963, 10.719], [-1.84, -7.715, 11.359], [-1.841, -2.535, 11.406], [-1.84, -12.857, 11.431], [-5.521, -5.626, 11.652], [-5.522, -0.37, 11.691], [-5.52, -10.758, 11.666], [-0.007, -10.356, 11.761], [-0.014, -5.177, 11.744], [-0.027, -15.487, 11.8], [-3.668, -10.357, 11.761], [-3.665, -5.177, 11.744], [-3.654, -15.49, 11.796], [-1.838, -9.927, 11.863], [-1.839, -4.749, 11.849], [-1.84, -15.048, 11.962], [-5.518, -7.855, 12.02], [-5.525, -2.626, 12.002], [-5.52, -13.006, 12.143], [-3.339, -6.729, 12.774], [-3.386, -1.542, 12.764], [-3.383, -11.884, 12.841], [-0.338, -6.729, 12.775], [-0.3, -1.538, 12.771], [-0.294, -11.882, 12.844], [-3.961, -9.273, 13.356], [-4.003, -4.167, 13.36], [-3.969, -14.477, 13.542], [-7.073, -9.275, 13.359], [-7.041, -4.167, 13.362], [-7.069, -14.476, 13.542], [-1.832, -5.229, 14.136], [-1.847, 0.05, 14.327], [-1.835, -10.384, 14.132], [-5.514, -7.507, 14.313], [-5.528, -2.301, 14.24], [-5.517, -12.514, 14.373], [-0.067, -7.712, 14.296], [-0.085, -2.589, 14.246], [-0.03, -12.83, 14.509], [-3.6, -7.712, 14.297], [-3.594, -2.594, 14.236], [-3.64, -12.828, 14.509], [-1.833, -8.188, 14.608], [-1.84, -3.088, 14.31], [-1.836, -13.22, 14.552], [-5.516, -10.27, 14.8], [-5.516, -5.246, 14.732], [-5.517, -0.134, 14.823], [-0.16, -6.194, 15.293], [-0.245, -1.265, 15.457], [-0.194, -11.144, 15.402], [-3.502, -6.193, 15.29], [-3.449, -1.275, 15.436], [-3.488, -11.133, 15.385], [-9.15, -12.086, 17.457], [-7.292, -10.103, 17.251], [-9.148, -15.831, 17.45], [-7.269, -13.971, 17.37], [-5.473, -12.072, 17.476], [-11.006, -10.113, 17.249], [-9.152, -19.763, 17.412], [-7.294, -17.849, 17.278], [-5.474, -15.873, 17.561], [-11.042, -13.976, 17.353], [-9.154, -23.718, 17.345], [-7.316, -21.722, 17.328], [-5.468, -19.744, 17.391], [-10.999, -17.833, 17.283], [-5.47, -23.7, 17.364], [-10.989, -21.72, 17.327], [-10.985, -12.037, 19.296], [-9.154, -10.106, 19.28], [-10.962, -15.912, 19.323], [-9.152, -13.968, 19.298], [-7.316, -12.035, 19.301], [-5.472, -10.108, 19.262], [-10.993, -19.767, 19.244], [-9.151, -17.843, 19.279], [-7.333, -15.912, 19.33], [-5.468, -13.966, 19.343], [-10.988, -23.694, 19.22], [-9.156, -21.734, 19.255], [-7.31, -19.77, 19.245], [-5.471, -17.841, 19.294], [-7.32, -23.692, 19.219], [-5.472, -21.731, 19.236], [-9.151, -12.035, 21.228], [-7.31, -10.097, 21.228], [-9.151, -15.911, 21.228], [-7.31, -13.973, 21.228], [-5.47, -12.035, 21.228], [-10.992, -10.097, 21.228], [-9.151, -19.788, 21.228], [-7.31, -17.85, 21.228], [-5.47, -15.911, 21.228], [-10.992, -13.973, 21.228], [-9.151, -23.664, 21.228], [-7.31, -21.726, 21.228], [-5.47, -19.788, 21.228], [-10.992, -17.85, 21.228], [-5.47, -23.664, 21.228], [-10.992, -21.726, 21.228], [-10.991, -12.035, 23.146], [-9.151, -10.097, 23.146], [-10.991, -15.911, 23.146], [-9.151, -13.973, 23.146], [-7.31, -12.035, 23.146], [-5.47, -10.097, 23.146], [-10.991, -19.788, 23.146], [-9.151, -17.85, 23.146], [-7.31, -15.911, 23.146], [-5.47, -13.973, 23.146], [-10.991, -23.664, 23.146], [-9.151, -21.726, 23.146], [-7.31, -19.788, 23.146], [-5.47, -17.85, 23.146], [-7.31, -23.664, 23.146], [-5.47, -21.726, 23.146]]}, "structure_relaxed_by_DFT": {"cell_angstrom": [[-7.362, 0.0, 0.0], [0.0, -15.505, 0.0], [0.0, 0.0, 28.646]], "elements": ["O", "O", "O", "O", "O", "O", "Y", "Y", "Y", "O", "O", "O", "Al", "Al", "Al", "Al", "Al", "Al", "O", "O", "O", "Y", "Y", "Y", "O", "O", "O", "O", "O", "O", "O", "O", "O", "O", "O", "O", "Y", "Y", "Y", "O", "O", "O", "Al", "Al", "Al", "Al", "Al", "Al", "O", "O", "O", "Y", "Y", "Y", "O", "O", "O", "O", "O", "O", "O", "O", "O", "O", "O", "O", "Y", "Y", "Y", "O", "O", "O", "Al", "Al", "Al", "Al", "Al", "Al", "O", "O", "O", "Y", "Y", "Y", "O", "O", "O", "O", "O", "O", "O", "O", "O", "O", "O", "O", "Y", "Y", "Y", "O", "O", "O", "Al", "Al", "Al", "Al", "Al", "Al", "O", "O", "O", "Y", "Y", "Y", "O", "O", "O", "O", "O", "O", "Ir", "Ir", "Ir", "Ir", "Ir", "Ir", "Ir", "Ir", "Ir", "Ir", "Ir", "Ir", "Ir", "Ir", "Ir", "Ir", "Ir", "Ir", "Ir", "Ir", "Ir", "Ir", "Ir", "Ir", "Ir", "Ir", "Ir", "Ir", "Ir", "Ir", "Ir", "Ir", "Ir", "Ir", "Ir", "Ir", "Ir", "Ir", "Ir", "Ir", "Ir", "Ir", "Ir", "Ir", "Ir", "Ir", "Ir", "Ir", "Ir", "Ir", "Ir", "Ir", "Ir", "Ir", "Ir", "Ir", "Ir", "Ir", "Ir", "Ir", "Ir", "Ir", "Ir", "Ir"], "positions_angstrom": [[-7.246, -8.692, 5.5], [-7.246, -3.524, 5.5], [-7.246, -13.861, 5.5], [-3.8, -8.693, 5.5], [-3.8, -3.524, 5.5], [-3.8, -13.861, 5.5], [-1.842, -7.895, 6.146], [-1.842, -2.726, 6.146], [-1.842, -13.063, 6.146], [-5.522, -5.597, 6.19], [-5.522, -0.428, 6.19], [-5.522, -10.765, 6.19], [-7.26, -10.21, 6.499], [-7.26, -5.041, 6.499], [-7.26, -15.378, 6.499], [-3.785, -10.21, 6.499], [-3.785, -5.041, 6.499], [-3.785, -15.378, 6.499], [-1.841, -10.12, 6.425], [-1.841, -4.952, 6.425], [-1.841, -15.288, 6.425], [-5.522, -7.782, 6.552], [-5.522, -2.613, 6.552], [-5.522, -12.95, 6.552], [-3.39, -6.668, 7.439], [-3.39, -1.499, 7.439], [-3.39, -11.836, 7.439], [-0.292, -6.668, 7.439], [-0.292, -1.499, 7.439], [-0.292, -11.836, 7.439], [-4.002, -9.301, 8.054], [-4.002, -4.132, 8.054], [-4.002, -14.469, 8.054], [-7.042, -9.301, 8.054], [-7.042, -4.132, 8.054], [-7.042, -14.469, 8.054], [-1.841, -5.284, 8.748], [-1.841, -0.115, 8.748], [-1.841, -10.452, 8.748], [-5.522, -7.305, 8.93], [-5.522, -2.137, 8.93], [-5.522, -12.474, 8.93], [-7.33, -7.74, 9.038], [-7.33, -2.571, 9.038], [-7.33, -12.908, 9.038], [-3.714, -7.74, 9.038], [-3.714, -2.571, 9.038], [-3.714, -12.908, 9.038], [-1.841, -8.166, 9.087], [-1.841, -2.997, 9.087], [-1.841, -13.334, 9.087], [-5.522, -10.284, 9.427], [-5.522, -5.116, 9.427], [-5.522, -15.453, 9.427], [-0.323, -6.236, 10.169], [-0.323, -1.067, 10.169], [-0.323, -11.404, 10.169], [-3.358, -6.236, 10.169], [-3.358, -1.067, 10.169], [-3.358, -11.404, 10.169], [-7.052, -8.815, 10.652], [-7.048, -3.643, 10.654], [-7.058, -13.962, 10.706], [-3.99, -8.815, 10.651], [-3.997, -3.643, 10.654], [-3.987, -13.962, 10.705], [-1.84, -7.71, 11.36], [-1.841, -2.537, 11.412], [-1.84, -12.851, 11.428], [-5.522, -5.612, 11.646], [-5.523, -0.366, 11.689], [-5.521, -10.759, 11.66], [-0.008, -10.352, 11.752], [-0.018, -5.171, 11.738], [-0.028, -15.481, 11.786], [-3.672, -10.352, 11.751], [-3.663, -5.17, 11.738], [-3.656, -15.482, 11.784], [-1.839, -9.921, 11.839], [-1.84, -4.75, 11.831], [-1.842, -15.043, 11.938], [-5.52, -7.838, 11.997], [-5.524, -2.627, 11.992], [-5.522, -13.004, 12.133], [-3.351, -6.722, 12.751], [-3.388, -1.524, 12.756], [-3.384, -11.876, 12.825], [-0.328, -6.722, 12.751], [-0.3, -1.521, 12.763], [-0.296, -11.874, 12.829], [-3.963, -9.276, 13.335], [-4.007, -4.158, 13.334], [-3.978, -14.462, 13.508], [-7.075, -9.278, 13.337], [-7.04, -4.158, 13.337], [-7.067, -14.461, 13.506], [-1.836, -5.234, 14.142], [-1.847, 0.056, 14.292], [-1.838, -10.36, 14.113], [-5.518, -7.508, 14.276], [-5.529, -2.297, 14.226], [-5.521, -12.509, 14.37], [-0.069, -7.713, 14.257], [-0.096, -2.585, 14.222], [-0.042, -12.818, 14.479], [-3.605, -7.713, 14.258], [-3.592, -2.587, 14.215], [-3.636, -12.814, 14.474], [-1.836, -8.167, 14.542], [-1.843, -3.087, 14.26], [-1.84, -13.222, 14.528], [-5.52, -10.267, 14.756], [-5.518, -5.246, 14.69], [-5.524, -0.134, 14.763], [-0.144, -6.203, 15.256], [-0.269, -1.258, 15.429], [-0.204, -11.143, 15.371], [-3.522, -6.202, 15.253], [-3.427, -1.264, 15.41], [-3.486, -11.134, 15.354], [-9.156, -12.104, 17.383], [-7.304, -10.116, 17.227], [-9.154, -15.858, 17.381], [-7.29, -13.983, 17.332], [-5.478, -12.1, 17.401], [-11.008, -10.124, 17.222], [-9.159, -19.781, 17.363], [-7.292, -17.861, 17.245], [-5.479, -15.888, 17.488], [-11.026, -13.984, 17.335], [-9.159, -23.712, 17.325], [-7.334, -21.725, 17.28], [-5.477, -19.779, 17.36], [-11.019, -17.848, 17.246], [-5.476, -23.699, 17.319], [-10.99, -21.722, 17.28], [-10.989, -12.044, 19.232], [-9.161, -10.105, 19.219], [-10.971, -15.927, 19.244], [-9.157, -13.987, 19.218], [-7.325, -12.045, 19.234], [-5.478, -10.12, 19.197], [-10.999, -19.779, 19.184], [-9.158, -17.868, 19.214], [-7.339, -15.926, 19.25], [-5.476, -13.975, 19.257], [-11.002, -23.701, 19.17], [-9.161, -21.742, 19.189], [-7.318, -19.78, 19.185], [-5.478, -17.85, 19.225], [-7.316, -23.702, 19.17], [-5.479, -21.743, 19.172], [-9.158, -12.047, 21.171], [-7.317, -10.109, 21.171], [-9.158, -15.924, 21.171], [-7.317, -13.986, 21.171], [-5.477, -12.047, 21.171], [-10.998, -10.109, 21.171], [-9.158, -19.8, 21.171], [-7.317, -17.862, 21.171], [-5.477, -15.924, 21.171], [-10.998, -13.986, 21.171], [-9.158, -23.676, 21.171], [-7.317, -21.738, 21.171], [-5.477, -19.8, 21.171], [-10.998, -17.862, 21.171], [-5.477, -23.676, 21.171], [-10.998, -21.738, 21.171], [-10.998, -12.047, 23.088], [-9.158, -10.109, 23.088], [-10.998, -15.924, 23.088], [-9.158, -13.986, 23.088], [-7.317, -12.047, 23.088], [-5.477, -10.109, 23.088], [-10.998, -19.8, 23.088], [-9.158, -17.862, 23.088], [-7.317, -15.924, 23.088], [-5.477, -13.986, 23.088], [-10.998, -23.676, 23.088], [-9.158, -21.738, 23.088], [-7.317, -19.8, 23.088], [-5.477, -17.862, 23.088], [-7.317, -23.676, 23.088], [-5.477, -21.738, 23.088]]}, "run_times": ["search of a film's placings with PET-MAD (184 atoms): 121 s on 16 vCPUs (AMD EPYC).", "r²SCAN+rVV10 relaxation of a slab, 5 runs (64 to 184 atoms): 42 to 1,599 s each on 16 vCPUs (AMD EPYC, Intel Xeon).", "r²SCAN+rVV10 levels of a slab (184 atoms): 522 s on 16 vCPUs (Intel Xeon)."]}